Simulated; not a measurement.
{"formula": "La2IrCl", "space_group": "R-3m", "property": "orbital make-up of the electronic states", "method": {"name": "r²SCAN+rVV10, with Löwdin's projections of the states", "program": "our DFT code", "known_error": "In our tests on 61 crystals, our DFT code and VASP agreed within 0.05 eV on a centre and 1 point on a share nine times in ten, but another choice of orbitals often changes a share by 10 to 60% of itself, and typically moves a centre by 0.1 eV, or by 0.3 for an early metal's d and 0.7 for a metal's p."}, "notes": ["Our DFT code projects the states on free atoms' orbitals, made orthogonal by Löwdin's method, and our own script averages over energy, so counts and shares are approximate.", "A shell's centre is the mean energy of the middle 80% of its filled states, over all its element's atoms, and its marks are the means around their 10% and 90% points. Its count includes its share of the bonds, so a formally empty shell has one too.", "Energies are from the Fermi level, and states are counted down to −12 eV, or −17 for La 5d and Cl 3p. A shell may have gaps between its marks, so its centre is a mean and needn't be a level. Weight in a distant band can pull a mark far out, and the centre too.", "Densities of states are of both spins, and are converged to about 5%, except beside narrow peaks and in dips. Those at the Fermi level are averaged over about 0.1 eV, so beside a steep edge they take in its tail.", "The rest of the states lies in shells that aren't named, such as most elements' outer s, or in no orbital, as between the atoms. Most metals' empty p shells aren't projected on, so their neighbours' counts and shares take in part of that weight.", "The d shell of La is wide enough to take in part of the neighbours' states, so its weight in the filled states and at the Fermi level can be too high.", "The f shell of La is empty in the free atom, so its count is mixed in from other states, and its weight in the filled states and at the Fermi level depends much on the projection.", "These states are calculated without spin–orbit coupling, which would split Ir 5d."], "structure": {"cell": {"a": 4.145, "c": 22.517}, "sites": [["La", "6c", 0, 0, 0.2643], ["Ir", "3a", 0, 0, 0], ["Cl", "3b", 0, 0, 0.5]], "relaxed_in": "r²SCAN+rVV10", "starting_structure": "a calculated one from the Alexandria database"}, "values": {"filled_shells": {"La 5d": {"electrons_per_atom": 2.0, "centre_eV": -2.57, "lower_mark_eV": -5.5, "upper_mark_eV": -0.4}, "La 4f": {"electrons_per_atom": 0.2, "centre_eV": -2.62, "lower_mark_eV": -4.2, "upper_mark_eV": -0.6}, "Ir 5d": {"electrons_per_atom": 8.0, "centre_eV": -2.89, "lower_mark_eV": -3.7, "upper_mark_eV": -2.4}, "Cl 3p": {"electrons_per_atom": 5.4, "centre_eV": -6.33, "lower_mark_eV": -6.7, "upper_mark_eV": -5.7}}, "states_at_the_fermi_level_per_eV_per_atom": 0.33, "mean_states_per_eV_per_atom_in_ranges_from_the_fermi_level": {"−1.5 to 0 eV": 0.33, "−0.3 to 0 eV": 0.29, "0 to 0.3 eV": 0.55, "0 to 1.5 eV": 0.88}, "shares_at_the_fermi_level_percent": {"La 5d": 66, "La 4f": 7, "Ir 5d": 4, "Cl 3p": 1, "the rest": 22}, "states_at_the_fermi_level_per_eV_per_atom_of_its_element": {"La 5d": 0.43, "La 4f": 0.047, "Ir 5d": 0.048, "Cl 3p": 0.016}}, "ground_state": {"method": "r²SCAN+rVV10", "program": "our DFT code", "energy_above_hull_meV_per_atom": 0, "magnetic_order": "none"}, "notes_on_the_results": {"notes": ["Within 1.5 eV of the Fermi level the density of states, per eV and atom and averaged over about 0.1 eV, is highest (1.71) at +1.05 eV. Within 1.5 eV of the Fermi level it is lowest (0.037) at the lower end of that range."]}, "run_times": {"this_property": ["Our DFT code, r²SCAN+rVV10 single point with density of states (4 atoms, 10×10×10 k-mesh, 19×19×19 k-mesh for the density of states): 49 s on 16 vCPUs (Intel Xeon)."]}}